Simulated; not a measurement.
{"formula": "Ag2Ga3Al3", "space_group": "C2/m", "property": "optical response and colour of a metal", "method": {"name": "r²SCAN", "program": "dft", "known_error": "In our tests on 21 metals, its reflectance near 633 nm missed the measured one by 4 percentage points in the median, but by 19 to 28 in copper, TiN and AuAl₂, and in an earlier test by 38 in VN."}, "notes": ["The spectrum is that of independent particles, without local fields or spin–orbit coupling. The free electrons' damping isn't calculated, but taken as 0.1 eV. The transitions between bands are smeared by 0.1 eV, and their lifetimes, which would smooth peaks and dips, are left out.", "A reflectance is a flat surface's at normal incidence, and the colour is that of its mirror reflection in daylight. They and ε are means over polarisations. The film is free-standing and has that mean ε, and the sunlight is AM1.5G. The sphere is far smaller than the wavelength, and a value for a range is a mean over photon energy.", "r²SCAN puts the filled d bands of Ag too high, so any transitions from them begin too low, in a true metal by some tenths of an eV.", "The lowest plasmon is taken as the first energy at which ε₁ rises through zero with an ε₂ under 2, or under 5 if that zero is sharp. The strongest peak of energy loss can lie far higher. Over 8 eV ε₁ often grazes zero, so the plasmon can be many eV wide, and another zero could have counted. Its energy hasn't been tested against measurement."], "values": {"unscreened_plasma_energy_of_free_electrons_eV": 7.87, "least_unscreened_plasma_energy_over_polarisations_eV": 6.19, "polarisation_of_plasmon_and_onset": "in the direction in which the crystal conducts best", "lowest_plasmon_eV": 13.6, "interband_onset_eV": null, "reflectance_percent": {"450 nm": 83, "550 nm": 81, "633 nm": 82, "650 nm": 82}, "permittivity_at_633_nm": {"ε1": -31, "ε2": 27}, "interband_ε2": {"0.5 eV": 154, "0.75 eV": 104, "1 eV": 69, "1.25 eV": 47, "1.5 eV": 37, "2 eV": 25, "3 eV": 10, "5 eV": 2.4}, "plasmonic_quality_−ε1/ε2_at_633_nm": 1.2, "colour_CIELAB": {"L*": 92, "a*": 1, "b*": -1, "C*": 1}, "sunlight_absorbed_by_an_opaque_piece_percent": 17, "daylight_through_a_10_nm_film_percent": 12, "width_of_hyperbolic_range_eV": 0.0, "absorption_of_a_small_sphere_in_water_um2_per_um3": {"400 to 700 nm": 5.7, "700 to 1350 nm": 1.6}, "mean_interband_ε2_from_800_to_2500_nm": 76}, "structure": {"cell": {"a": 11.509, "b": 4.92, "c": 5.336, "beta": 113.1}, "sites": [["Ag", "4i", 0.2539, 0, 0.3146], ["Ga", "2a", 0, 0, 0], ["Ga", "4i", 0.1229, 0, 0.6748], ["Al", "2d", 0, 0.5, 0.5], ["Al", "4i", 0.3755, 0, 0.9039]], "relaxed_in": "r²SCAN", "starting_structure": "a calculated one from the Alexandria database"}, "ground_state": {"method": "r²SCAN", "program": "dft", "energy_above_hull_meV_per_atom": 145, "magnetic_order": "none"}, "notes_on_the_results": {"notes": ["The free electrons' plasma energy is 7.87 eV (9.1 along b, 8.0 at 6° from c and 6.2 nearly perpendicular to the bc plane). The plasmon is given for light polarised in the direction in which the crystal conducts best. With the transitions between bands, the lowest plasmon lies at 13.60 eV, where that polarisation's ε₁ rises through zero and ε₂, with the free electrons' part, is 0.57.", "For light polarised in the direction in which the crystal conducts best, the ε₂ of the transitions between bands is already over 1 at 0.3 eV, the lowest energy that is looked at, so no onset is given. A clear window, in which it stays under 1 just above the plasmon, is looked for only where the plasmon lies under 5 eV.", "At 633 nm, by axis, ε is −38 + 18i along b, −35 + 23i along c and −20 + 40i perpendicular to the bc plane. Depending on the polarisation, the reflectance runs from 73 to 88%, a contrast of 15 points.", "The absorption of a small sphere of it in water has no strong, clear peak between 0.5 and 5 eV, but rises to 99 μm² per μm³ by 5 eV. The sphere's plasmon needs ε₁ near −3.5 and a small ε₂."]}, "run_times": {"this_property": ["r²SCAN single point with independent-particle optics (8 atoms, 432 k-points, 88 bands, k·p interpolation between the k-points): 2.6 min on 4 vCPUs (Intel Xeon)."]}}